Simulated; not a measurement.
{"material": "amorphous Si₅₄Zr₁₈Ca₁₅B₁₃ oxide", "family": "silicate glasses and oxynitrides", "design": {"base": "Si", "second": "Zr", "second_percent": 18, "third": "B", "third_percent": 13, "fourth": "Ca", "fourth_percent": 15, "nitrogen": 0}, "nominal_atomic_percent": {"B": 4.67, "Ca": 5.39, "O": 64.09, "Si": 19.39, "Zr": 6.46}, "method": "One cell of this glass, which learned potentials quenched from the melt and DFT then relaxed. One cell's values scatter about the glass's. Springs kept the hot anions from pairing. So fast a quench leaves more disorder than a real glass has, and the composition may really crystallise or unmix. VASP then calculated the cells in r²SCAN+rVV10 at one k-point, without spin. A cell counts as relaxed if no force is over 0.15 eV/Å. A learned potential proposes how the ions follow a strain or a field, and directions in which it slides are pinned. That can leave one cell's modulus a fifth too high. The moduli are Voigt's averages, an upper bound. Neighbours are counted within 1.32 times the cation's usual distance to its three nearest anions, and their means are over the cations. The mean bond length averages each kind of bond's median. The formation energy is from the elements' crystals and molecules, whose runs had their own cutoff and k-meshes, with no correction. The electrons' responses are plain r²SCAN's. The spectrum is of independent electrons on a finer mesh, with the empty bands raised by HSE06's shift. Tauc's line is fitted where α is 30,000 to 200,000 per cm, and no gap is given where it ends well below the cells' lowest transitions. The index is at 633 nm, from ε∞ in a finite field, with that spectrum's dispersion.", "check_against_measurements": {"summary": "Against measurements on dense films and bulk glasses of oxides and oxynitrides, this method's mean error, and its root-mean-square error in a change, were: density 1% low and 5% (45 cases); Young's modulus 18% low and 21% (29 cases); index 1% high and 3% (34 cases); dielectric constant κ 3% low and 37% (76 cases); Tauc gap 13% low and 23% (31 cases, and 1 with no value). Over amorphous materials of all sorts, they were 1% high and 2% for 50 bond lengths, and 1% high and 13% for 53 coordination numbers. No formation energy or thermal conductivity was compared.", "properties": {"density": {"bar": "met", "least_change_taken_as_resolved": "12%"}, "Young's modulus": {"bar": "missed, with an error in a change of 21% (23% among films), against a bar of 11% and 64% for predicting no change", "least_change_taken_as_resolved": "26%"}, "refractive index": {"bar": "missed, with an error in a change of 4.1% among films, against a bar of 3.5% and 19% for predicting no change", "least_change_taken_as_resolved": "7%"}, "dielectric constant κ": {"bar": "missed, with an error in a change of 37% (45% among films), against a bar of 15% and 90% for predicting no change", "least_change_taken_as_resolved": "57%"}, "Tauc gap": {"bar": "missed, with an error in a change of 23%, against a bar of 9% and 39% for predicting no change", "least_change_taken_as_resolved": "26%"}, "mean bond length": {"bar": "missed, with an error in a change of 2.7% among films, against a bar of 2% and 22% for predicting no change", "least_change_taken_as_resolved": "4%"}, "mean coordination number": {"bar": "missed, with an error in a change of 13% (15% among films), against a bar of 10% and 69% for predicting no change", "least_change_taken_as_resolved": "17%"}}}, "atoms_in_the_cell": {"B": 4, "Ca": 5, "O": 63, "Si": 19, "Zr": 7}, "density_g_per_cm3": 2.841, "youngs_modulus_gpa": 52.821, "mean_coordination": 4.514, "mean_bond_length_angstrom": 1.872, "formation_energy_ev_per_atom": -3.117, "static_dielectric_constant": 7.239, "refractive_index": 1.624, "tauc_gap_ev": 6.239, "bulk_modulus_gpa": 39.946, "shear_modulus_gpa": 20.64, "electronic_dielectric_constant": 2.59, "hse06_gap_between_levels_at_gamma_ev": 6.178, "failures": [], "structure_from_the_learned_potential": {"cubic_cell_side_angstrom": 11.268, "positions_angstrom": {"B": [[9.737, 0.589, 10.305], [7.394, 1.73, 1.86], [5.762, 6.33, 9.364], [0.158, 8.198, 5.171]], "Ca": [[8.511, 4.525, 10.545], [7.829, 4.367, 3.774], [9.096, 8.084, 2.748], [5.718, 9.184, 0.195], [2.104, 1.812, 2.532]], "O": [[6.703, 1.632, 0.682], [3.388, 7.986, 7.628], [5.388, 7.67, 9.415], [2.336, 7.805, 1.188], [9.035, 10.675, 6.655], [0.413, 5.608, 8.276], [5.227, 3.38, 10.762], [3.097, 3.339, 4.051], [3.359, 9.512, 5.036], [9.447, 4.617, 5.895], [5.593, 9.347, 7.381], [5.3, 2.809, 8.244], [9.651, 6.268, 9.794], [9.687, 3.913, 8.513], [4.832, 5.375, 9.113], [0.048, 9.279, 2.366], [4.065, 0.641, 3.793], [5.592, 4.582, 3.741], [1.39, 10.295, 10.891], [3.811, 9.637, 2.428], [9.711, 2.906, 3.541], [10.282, 7.558, 4.771], [9.874, 8.315, 0.421], [9.321, 0.518, 9.011], [5.023, 7.479, 1.674], [8.631, 1.146, 1.957], [1.71, 1.729, 0.027], [7.485, 6.579, 3.377], [9.532, 9.92, 4.017], [1.117, 4.357, 5.376], [7.449, 3.677, 7.177], [3.036, 3.483, 9.195], [3.424, 7.196, 3.572], [1.739, 10.935, 3.413], [0.787, 7.502, 10.116], [9.487, 2.021, 6.8], [7.54, 7.681, 6.976], [7.18, 1.097, 7.585], [7.076, 6.055, 9.57], [10.675, 5.237, 3.144], [8.976, 4.252, 1.411], [4.439, 0.774, 11.062], [4.314, 2.46, 1.797], [2.989, 2.996, 6.591], [6.871, 2.396, 2.92], [9.588, 10.817, 11.144], [3.442, 5.523, 5.71], [10.861, 0.632, 3.387], [0.236, 3.955, 10.405], [5.774, 2.327, 5.65], [10.258, 7.917, 8.094], [10.313, 1.755, 10.754], [5.443, 7.604, 5.354], [8.38, 0.805, 4.577], [4.058, 9.822, 9.569], [0.197, 3.108, 1.571], [0.477, 9.501, 5.033], [7.664, 9.413, 1.285], [1.105, 7.265, 5.622], [7.152, 9.643, 5.179], [0.79, 2.969, 8.013], [2.495, 1.021, 8.383], [7.886, 9.094, 10.006]], "Si": [[2.369, 2.574, 8.001], [8.524, 10.519, 5.104], [2.714, 4.12, 5.426], [4.514, 8.742, 8.462], [5.123, 2.066, 0.476], [3.285, 10.489, 3.771], [6.37, 2.432, 7.112], [0.034, 4.13, 8.805], [0.353, 2.563, 0.005], [9.385, 1.296, 3.391], [0.108, 10.308, 3.616], [4.614, 3.788, 9.322], [6.442, 8.584, 6.208], [11.017, 6.892, 9.099], [10.238, 3.913, 2.313], [3.551, 8.024, 2.184], [8.747, 9.432, 0.108], [9.05, 3.559, 7.04], [8.767, 0.739, 7.526]], "Zr": [[3.194, 7.583, 5.681], [5.568, 6.514, 3.54], [10.98, 5.64, 5.077], [0.692, 8.698, 0.475], [2.795, 0.137, 10.129], [8.368, 7.607, 8.767], [4.981, 2.514, 3.808]]}}, "structure_relaxed_by_dft": {"cubic_cell_side_angstrom": 11.231, "positions_angstrom": {"B": [[9.753, 0.57, 10.297], [7.404, 1.745, 1.847], [5.743, 6.305, 9.323], [0.145, 8.212, 5.192]], "Ca": [[8.485, 4.54, 10.529], [7.814, 4.36, 3.839], [9.059, 8.066, 2.76], [5.634, 9.305, 0.263], [2.11, 1.808, 2.518]], "O": [[6.71, 1.658, 0.667], [3.377, 7.95, 7.608], [5.403, 7.655, 9.365], [2.302, 7.734, 1.147], [9.0, 10.623, 6.639], [0.392, 5.595, 8.205], [5.164, 3.365, 10.734], [3.095, 3.308, 4.029], [3.353, 9.462, 4.997], [9.417, 4.601, 5.894], [5.572, 9.328, 7.335], [5.266, 2.78, 8.234], [9.619, 6.27, 9.743], [9.627, 3.9, 8.505], [4.801, 5.36, 9.069], [0.063, 9.222, 2.38], [4.092, 0.6, 3.741], [5.584, 4.549, 3.761], [1.39, 10.287, 10.9], [3.804, 9.567, 2.375], [9.701, 2.916, 3.552], [10.235, 7.565, 4.782], [9.803, 8.256, 0.454], [9.335, 0.501, 9.003], [5.002, 7.421, 1.628], [8.639, 1.154, 1.946], [1.758, 1.762, 0.026], [7.459, 6.549, 3.367], [9.507, 9.914, 3.991], [1.121, 4.369, 5.345], [7.402, 3.638, 7.12], [2.99, 3.473, 9.155], [3.386, 7.142, 3.538], [1.751, 10.891, 3.374], [0.776, 7.529, 10.028], [9.46, 2.0, 6.786], [7.502, 7.63, 6.911], [7.166, 1.073, 7.618], [7.057, 6.011, 9.524], [10.64, 5.259, 3.148], [8.95, 4.229, 1.415], [4.465, 0.706, 11.07], [4.311, 2.439, 1.796], [2.969, 2.978, 6.562], [6.88, 2.401, 2.917], [9.599, 10.757, 11.138], [3.469, 5.494, 5.683], [10.856, 0.648, 3.389], [0.247, 3.967, 10.37], [5.729, 2.243, 5.65], [10.189, 7.905, 8.017], [10.33, 1.737, 10.744], [5.409, 7.581, 5.305], [8.357, 0.82, 4.57], [4.043, 9.792, 9.541], [0.219, 3.12, 1.58], [0.476, 9.514, 5.048], [7.611, 9.426, 1.297], [1.096, 7.272, 5.644], [7.118, 9.621, 5.135], [0.751, 2.949, 7.975], [2.468, 1.0, 8.349], [7.861, 9.086, 9.971]], "Si": [[2.33, 2.553, 7.963], [8.494, 10.495, 5.085], [2.714, 4.102, 5.398], [4.508, 8.716, 8.432], [5.116, 2.046, 0.473], [3.29, 10.429, 3.723], [6.333, 2.383, 7.107], [0.017, 4.124, 8.769], [0.386, 2.582, 0.013], [9.376, 1.308, 3.393], [0.121, 10.284, 3.608], [4.568, 3.778, 9.289], [6.411, 8.555, 6.159], [10.97, 6.894, 9.022], [10.217, 3.924, 2.323], [3.523, 7.947, 2.137], [8.703, 9.402, 0.123], [9.007, 3.534, 7.027], [8.755, 0.718, 7.53]], "Zr": [[3.174, 7.544, 5.662], [5.54, 6.476, 3.505], [10.94, 5.651, 5.093], [0.663, 8.667, 0.465], [2.789, 0.145, 10.104], [8.303, 7.593, 8.721], [4.987, 2.485, 3.797]]}}, "run_times": ["melt and quench on the learned potential PET-MAD-S 1.6 (with VASP's single points, to correct its pressure), 6 runs (97 to 100 atoms): 3,854 to 6,177 s each on 4 vCPUs (AMD EPYC, Intel Xeon).", "r²SCAN+rVV10 relaxation in VASP, 6 runs (97 to 100 atoms): 283 to 912 s each on 16 vCPUs (AMD EPYC, Intel Xeon).", "r²SCAN response to a field in VASP, 4 runs (98 to 100 atoms): 1,355 to 2,144 s each on 16 vCPUs (AMD EPYC, Intel Xeon).", "r²SCAN response to a field in VASP (again, by damped steps, as the Born charges had missed their sum rule), 4 runs (98 to 100 atoms): 2,669 to 5,088 s each on 16 vCPUs (AMD EPYC).", "r²SCAN+rVV10 force constants in VASP, 4 runs (98 to 100 atoms): 633 to 959 s each on 16 vCPUs (AMD EPYC).", "r²SCAN+rVV10 elastic constants in VASP, 6 runs (97 to 100 atoms): 715 to 1,220 s each on 16 vCPUs (AMD EPYC, Intel Xeon).", "HSE06 levels in VASP, 4 runs (98 to 100 atoms): 159 to 214 s each on 16 vCPUs (AMD EPYC).", "r²SCAN optical spectrum in VASP, 4 runs (98 to 100 atoms): 863 to 1,224 s each on 16 vCPUs (AMD EPYC)."]}